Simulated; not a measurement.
{"film": "amorphous InGaZnO₄ (cooled at 270 K/ps)", "defect": "one added H", "series": "Added H atoms in amorphous InGaZnO₄ (cooled at 270 K/ps), from site to site", "method": "Plane-wave PAW DFT in our DFT code, at the one k-point (¼, ¼, ¼) and at the film's own fixed lattice. r²SCAN found the structures, with the middle of a smooth cutoff at 330 eV in the searches and then at 540 eV. HSE06, DD-PBE0 and HISS are single points at those structures, at 510 eV. DD-PBE0 has 1/ε∞ = 0.279 of exact exchange, by the film's calculated ε∞, and HISS is a double range-separated hybrid. An even number of electrons was relaxed without spin, and then tested for a lower magnetic state in r²SCAN, but in the hybrids only at saddles with a narrow gap. \"HSE06, relaxed\" is no single point, but has each structure converged again in HSE06. At each charge DFT relaxed starting structures about the site, and for a full shell that stayed there a learned potential proposed more. The lowest form at the site was taken, which needn't be the lowest in the cell. Where hops were searched, it then settled, step by step, into any lower minimum that it reaches with its electrons kept, either over less than 0.2 eV or, if that minimum is no hop away, by a way no higher than its lowest hop. Values are for the settled form unless they say otherwise. H was searched throughout one sphere, of radius 3.5 Å about an O, so its forms lie at different places. At +1 it's a hydroxyl. At −1 it was searched as H⁻ on metal, and separately as a hydroxyl beside two electrons that metals trap within 4.2 Å of the H, and a level takes the lower of those in each method unless it says otherwise. That second search mostly began by drawing two metals together as the O between them made way. It had no learned potential, hops or settling, so how fast its form arises is unknown, and charge 0 wasn't started from it. A hop moves an O or H by over 1.5 Å to another site, or changes what an H is bonded to. It keeps any trapped electrons at every minimum and saddle on its way, and in r²SCAN has a barrier back of at least 0.15 eV. Its barrier is r²SCAN's highest saddle over the start, with no zero-point energy or correction for images. Where it has several, those within 0.1 eV of that one were tested too, and some lower ones, as where its prefactor is large. Its rate adds the waiting time over any of them that lengthens the wait by a quarter or more in some method. An untested one may still be the slowest. A rate is along that one way, and counts no time in any minimum but the start. A hop's end may fall further. A single hop may be undone, so these aren't the activation energies of diffusion. Climbing-image nudged elastic bands (NEBs) ran towards the likeliest neighbouring minima. A saddle was sought at each hump, and any that converged was relaxed down both sides, until saddles, or NEBs with no hump, joined the two ends, or a few rounds had run. The lowest hops found are given, with each sort of end in turn. Rates are from harmonic transition-state theory with quantum modes and no thermal expansion, times Skodje and Truhlar's tunnelling factor for a parabolic barrier. A prefactor is one saddle's rate divided by exp(−barrier/kT), so it includes the zero-point energy, which the barrier leaves out. Every method's rate has r²SCAN's prefactor, in which any other mode within 15 cm⁻¹ of zero counts as 15. The modes are the whole cell's, at the lower cutoff. Structures and charges are r²SCAN's. In, Ga and Zn count as bonded to O within 2.65, 2.35 and 2.5 Å, and to H within 2.45, 2.2 and 2.25. A bond to O is broken or made if it passes that by 0.15 Å on both sides. Coordinates are in Å from the O, the vacant site, the H or the middle of two H.", "film's_making": "The film is modelled by 8 cubic, periodic and stoichiometric cells of 168 atoms, with no surface and no hydrogen of their own. A learned potential cooled each from a melt, at 270 K/ps from 1,900 to 700 K, at no pressure. r²SCAN relaxed the cells to zero pressure, though a cube keeps a shear stress of about 1 GPa, and aged them: it put a vacancy (neutral, and +2) or a proton at each O, or a hydride beside each metal atom, relaxed, undid that and relaxed again, and kept any form that was over 0.04 eV lower with no O–O or metal–metal bond. A wider search can still find lower ones. A sputtered or ALD film isn't made so, and its structure may differ.", "known_errors": "At 34 sites r²SCAN's search was repeated with twice the effort and another seed. Of their 50 lowest barriers, 37 stayed within 0.05 eV. The rest moved by a median of 24%, and three several-fold, mostly as the defect began in another form. At the full cutoff and with opposite finite differences, 12 hops' r²SCAN prefactors moved by 0.08 of a decade (root mean square; 20%), but the harmonic approximation itself wasn't tested. Converged again in cells eight times as large, in r²SCAN at the lower cutoff, 61 barriers moved by 0.10 eV (root mean square; 12% of their mean), and most where the defect rearranges the film widely. Nine more had saddles whose filled level lay over r²SCAN's conduction edge or within 0.3 eV of it, and at least four of those ionised. Even with their electrons kept at the defect, the nine fell by 25% on average (17% in HSE06 at those structures), and two by over 75%. At the same structures, 31 r²SCAN barriers differed in VASP by 0.05 eV (root mean square; 6%). Against the RPA at the same structures, 36 barriers of defects with H were on average 12% lower in r²SCAN, and 7 to 8% in HSE06 and DD-PBE0, while HISS's scattered by 12%. For 24 of bare vacancies, the root mean square difference was 5% in HSE06 and DD-PBE0, 10% in r²SCAN and 14% in HISS. ", "lab_check": "We found no measurement of single hops in a film, or of H⁻'s, so only H⁺'s long-range diffusion was tested. For H⁺ in crystalline In₂O₃, HSE06's diffusivity at 450 °C was 6 times the measured one, within our bar of 30 times, but its activation energy was 44% (0.21 eV) too high, which misses our bar of 25%. In amorphous InGaZnO₄, HSE06's diffusivity (a geometric mean of eight cells) was off from four measured ones by a factor of 12 (from the logarithms' root mean square), within the bar of 30, being about 12 times too low at 100 °C and 19 times too high at 400. Its activation energy was 54% (0.44 eV) over the slope through those four, which misses the bar of 25%, and the other methods' were 46 to 68% over. The search was widened after the first comparison, in which HSE06 had a factor of 14 and 61%. The four are from one study, by way of a later paper's figure, of films rich in H whose ratio we took to be 1:1:1, and don't lie on one line: deuterium's slope up to 200 °C is 0.89 eV, and H's from 300 °C is 1.29. In crystalline ZnO, where we set no bar as measured slopes disagree, HSE06's diffusivity at 300 °C was about 85 times two measured ones, which traps may lower. Models of films' anneals and transistors' drift that were built on like calculations have missed their tests against measurements.", "cell": {"atoms": "In24 Ga24 Zn24 O96", "side_Å": 13.06, "film's_density_g/cm³": 5.75}, "site": "cell 1, site 146, an O that was chosen at random, apart from its cell's others", "charges": [{"charge": "+1", "start": {"hydrogen_is": "a hydroxyl", "hydrogen": [{"nearest_O_Å": 0.983, "next_O_Å": 2.11, "between_those_O_Å": 3.09, "nearest_O's_metals": "Ga at 2.00 Å (4 O), Zn at 2.04 Å (4 O), Zn at 2.10 Å (4 O)", "Bader_charge_e": 0.6}]}, "search": "15 relaxations at neighbouring places, 36 NEBs and 43 saddles, after pooling with another search in this cell", "hops": [{"hop": "the proton moves to another O", "saddles_on_the_way": 1, "H_moves_Å": [1.07], "film's_change": {"furthest_move": "Zn by 0.23 Å"}, "saddle": {"its_unstable_mode_moves_most": "H", "hydrogen": [{"nearest_O_Å": 1.228, "next_O_Å": 1.3, "between_those_O_Å": 2.53, "nearest_O's_metals": "Ga at 1.96 Å (4 O), Zn at 2.16 Å (4 O), In at 2.26 Å (6 O)", "Bader_charge_e": 0.61}], "atoms_within_3.5_Å_of_the_moving_H_xyz": "H 0.00 0.00 0.00; O -0.30 -1.12 0.40; O 0.31 1.14 -0.53; Ga -0.86 1.27 -2.06; O 2.52 -0.64 -0.36; Zn 1.35 -2.21 -0.47; Zn 2.28 1.41 -0.28; O -0.81 -0.42 -2.61; Zn -0.85 2.64 0.20; Ga -0.78 -1.52 2.25; Zn -2.55 0.36 1.22; In -1.57 -2.04 -1.23; O -1.23 1.80 1.87; O -2.98 -0.71 -0.39; O 0.63 -0.54 2.98; In 2.43 -0.75 1.81; Zn 0.56 1.52 2.71; O 2.30 1.41 1.77; O -2.24 2.08 -1.19", "imaginary_wavenumber_cm⁻¹": 1152}, "end": {"hydrogen_is": "a hydroxyl", "hydrogen": [{"nearest_O_Å": 0.989, "next_O_Å": 2.04, "between_those_O_Å": 3.01, "nearest_O's_metals": "Ga at 1.99 Å (4 O), In at 2.27 Å (6 O), Zn at 2.28 Å (4 O)", "Bader_charge_e": 0.61}]}, "end_over_the_start_eV": {"r²SCAN": 0.2, "HSE06": 0.24, "DD-PBE0": 0.25, "HISS": 0.27, "HSE06, relaxed": 0.24}, "barrier_eV": {"r²SCAN": 0.45, "HSE06": 0.51, "DD-PBE0": 0.54, "HISS": 0.63, "HSE06, relaxed": 0.51}, "barrier's_range_across_methods": {"eV": 0.18, "percent_of_their_mean": 34}, "zero-point_change_eV": -0.15, "rates": {"100 °C": {"prefactor_THz": 1000.0, "log10_of_the_rate_per_second": {"r²SCAN": 9.0, "HSE06": 8.2, "DD-PBE0": 7.8, "HISS": 6.6, "HSE06, relaxed": 8.1}, "range_in_decades": 2.4, "H's_rate_over_D's": 5.1}, "250 °C": {"prefactor_THz": 240.0, "log10_of_the_rate_per_second": {"r²SCAN": 10.1, "HSE06": 9.5, "DD-PBE0": 9.2, "HISS": 8.3, "HSE06, relaxed": 9.5}, "range_in_decades": 1.7, "H's_rate_over_D's": 3.2}, "400 °C": {"prefactor_THz": 110.0, "log10_of_the_rate_per_second": {"r²SCAN": 10.7, "HSE06": 10.2, "DD-PBE0": 10.0, "HISS": 9.4, "HSE06, relaxed": 10.2}, "range_in_decades": 1.3, "H's_rate_over_D's": 2.5}}}, {"hop": "the proton moves to another O", "saddles_on_the_way": 3, "at_the_highest": "H turns on its O", "H_moves_Å": [3.29], "film's_change": {"furthest_move": "O by 1.88 Å", "move_over_0.5_Å": "6 O, 2 In and 1 Zn", "bonds_broken": "3 In–O and 3 Zn–O", "bonds_made": "2 In–O, 1 Ga–O and 2 Zn–O"}, "saddle": {"its_unstable_mode_moves_most": "H", "hydrogen": [{"nearest_O_Å": 0.971, "next_O_Å": 2.41, "between_those_O_Å": 2.97, "nearest_O's_metals": "Ga at 1.95 Å (4 O), Zn at 2.10 Å (4 O)", "Bader_charge_e": 0.56}], "atoms_within_3.5_Å_of_the_moving_H_xyz": "H 0.00 0.00 0.00; O -0.63 -0.06 0.74; Zn 1.07 -0.16 1.96; Ga -2.26 0.22 -0.30; O 0.86 2.20 -0.49; Zn 0.97 1.04 -1.97; O 1.59 -0.71 -1.83; O -2.01 -0.68 -1.87; O -2.13 1.80 -1.20; O 1.16 -2.17 1.86; O 2.74 0.71 1.50; In -1.07 3.28 -0.30; Zn -2.35 1.22 2.27", "imaginary_wavenumber_cm⁻¹": 420}, "end": {"hydrogen_is": "a hydroxyl", "hydrogen": [{"nearest_O_Å": 1.011, "next_O_Å": 1.65, "between_those_O_Å": 2.64, "nearest_O's_metals": "Zn at 1.96 Å (3 O), In at 2.22 Å (4 O), In at 2.60 Å (6 O)", "Bader_charge_e": 0.61}]}, "end_over_the_start_eV": {"r²SCAN": 0.12, "HSE06": -0.06, "DD-PBE0": -0.08, "HISS": -0.13, "HSE06, relaxed": -0.07}, "barrier_eV": {"r²SCAN": 0.61, "HSE06": 0.45, "DD-PBE0": 0.44, "HISS": 0.38, "HSE06, relaxed": 0.45}, "barrier's_range_across_methods": {"eV": 0.23, "percent_of_their_mean": 49}, "zero-point_change_eV": 0.0, "rates": {"100 °C": {"prefactor_THz": 8.2, "log10_of_the_rate_per_second": {"r²SCAN": 4.7, "HSE06": 6.8, "DD-PBE0": 7.0, "HISS": 7.8, "HSE06, relaxed": 6.8}, "range_in_decades": 3.1, "H's_rate_over_D's": 1.5}, "250 °C": {"prefactor_THz": 8.7, "log10_of_the_rate_per_second": {"r²SCAN": 7.1, "HSE06": 8.6, "DD-PBE0": 8.7, "HISS": 9.3, "HSE06, relaxed": 8.6}, "range_in_decades": 2.2, "H's_rate_over_D's": 1.4}, "400 °C": {"prefactor_THz": 9.1, "log10_of_the_rate_per_second": {"r²SCAN": 8.4, "HSE06": 9.6, "DD-PBE0": 9.7, "HISS": 10.1, "HSE06, relaxed": 9.6}, "range_in_decades": 1.7, "H's_rate_over_D's": 1.4}}}, {"hop": "the proton moves to another O", "saddles_on_the_way": 2, "H_moves_Å": [1.7], "film's_change": {"furthest_move": "O by 1.85 Å", "move_over_0.5_Å": "6 O and 3 Zn", "bonds_broken": "1 In–O and 3 Zn–O", "bonds_made": "2 In–O, 1 Ga–O and 3 Zn–O"}, "saddle": {"its_unstable_mode_moves_most": "H", "hydrogen": [{"nearest_O_Å": 1.227, "next_O_Å": 1.25, "between_those_O_Å": 2.46, "nearest_O's_metals": "Ga at 1.91 Å (4 O), Zn at 2.03 Å (4 O), Zn at 2.28 Å (4 O)", "Bader_charge_e": 0.63}], "atoms_within_3.5_Å_of_the_moving_H_xyz": "H 0.00 0.00 0.00; O -0.69 1.00 -0.17; O 0.86 -0.85 0.34; Zn 0.95 1.97 0.53; Zn -0.14 -2.61 0.63; Ga -2.04 1.30 -1.48; In 1.13 -0.80 2.52; O -1.79 -1.84 1.47; Ga 2.68 -1.36 -0.23; O 0.96 1.37 2.52; Zn -2.16 2.32 0.97", "imaginary_wavenumber_cm⁻¹": 1055}, "end": {"hydrogen_is": "a hydroxyl", "hydrogen": [{"nearest_O_Å": 0.981, "next_O_Å": 1.95, "between_those_O_Å": 2.85, "nearest_O's_metals": "Ga at 1.98 Å (5 O), In at 2.21 Å (6 O), Zn at 2.27 Å (5 O)", "Bader_charge_e": 0.62}]}, "end_over_the_start_eV": {"r²SCAN": 0.41, "HSE06": 0.37, "DD-PBE0": 0.38, "HISS": 0.44, "HSE06, relaxed": 0.37}, "barrier_eV": {"r²SCAN": 0.71, "HSE06": 0.68, "DD-PBE0": 0.71, "HISS": 0.85, "HSE06, relaxed": 0.67}, "barrier's_range_across_methods": {"eV": 0.18, "percent_of_their_mean": 24}, "zero-point_change_eV": -0.18, "rates": {"100 °C": {"prefactor_THz": 29000.0, "log10_of_the_rate_per_second": {"r²SCAN": 6.8, "HSE06": 7.2, "DD-PBE0": 6.8, "HISS": 5.0, "HSE06, relaxed": 7.4}, "range_in_decades": 2.4, "H's_rate_over_D's": 5.6}, "250 °C": {"prefactor_THz": 5900.0, "log10_of_the_rate_per_second": {"r²SCAN": 8.9, "HSE06": 9.2, "DD-PBE0": 8.9, "HISS": 7.6, "HSE06, relaxed": 9.3}, "range_in_decades": 1.7, "H's_rate_over_D's": 3.3}, "400 °C": {"prefactor_THz": 2700.0, "log10_of_the_rate_per_second": {"r²SCAN": 10.1, "HSE06": 10.3, "DD-PBE0": 10.1, "HISS": 9.1, "HSE06, relaxed": 10.4}, "range_in_decades": 1.3, "H's_rate_over_D's": 2.5}}, "notes": ["Its prefactor is unusually large, as the modes are much softer at the saddle. The harmonic rate may be too high, or another of its saddles may limit it."]}]}, {"charge": "−1", "start": {"hydrogen_is": "H on metal", "hydrogen": [{"nearest_O_Å": 2.387, "its_metals": "Ga at 1.57 Å (3 O), Ga at 2.03 Å (4 O)", "Bader_charge_e": -0.45}]}, "search": "22 relaxations at neighbouring places, 21 NEBs and 22 saddles", "ionising": "It can give electrons to the conduction band, as it becomes a hydroxyl. In r²SCAN the lowest such way found has its top 1.36 eV over the start. That is only an upper bound, and has no rate, since the band lies well over its true edge at this k-point.", "hops": [{"hop": "H moves among the metals", "saddles_on_the_way": 3, "H_moves_Å": [3.36], "film's_change": {"furthest_move": "Ga by 1.78 Å", "move_over_0.5_Å": "1 Ga, 4 Zn and 2 O", "bonds_broken": "1 Ga–O and 4 Zn–O", "bonds_made": "2 Ga–O and 4 Zn–O"}, "saddle": {"its_unstable_mode_moves_most": "H", "hydrogen": [{"nearest_O_Å": 2.508, "its_metals": "Ga at 1.58 Å (3 O)", "Bader_charge_e": -0.41}], "atoms_within_3.5_Å_of_the_moving_H_xyz": "H 0.00 0.00 0.00; Ga 0.95 1.03 0.73; Ga 1.51 -1.40 -0.83; O 2.38 0.21 -0.76; O 0.13 1.33 2.33; O 0.72 -2.59 0.35; O 0.12 -1.85 -2.00; O 1.49 2.62 -0.01; Zn -2.04 -1.64 -1.70; O -2.69 -1.62 0.07; O -2.81 1.47 0.71; Zn 1.88 1.97 -1.81; O -0.62 -1.38 3.07", "imaginary_wavenumber_cm⁻¹": 107}, "end": {"hydrogen_is": "H on metal", "hydrogen": [{"nearest_O_Å": 2.717, "its_metals": "Ga at 1.55 Å (3 O)", "Bader_charge_e": -0.38}]}, "end_over_the_start_eV": {"r²SCAN": -0.2, "HSE06": -0.27, "DD-PBE0": -0.25, "HISS": -0.22, "HSE06, relaxed": -0.26}, "barrier_eV": {"r²SCAN": 0.31, "HSE06": 0.3, "DD-PBE0": 0.33, "HISS": 0.46, "HSE06, relaxed": 0.31}, "barrier's_range_across_methods": {"eV": 0.16, "percent_of_their_mean": 47}, "zero-point_change_eV": -0.06, "other_saddles_that_slow_it": [{"over_r²SCAN's_highest_eV": {"r²SCAN": -0.07, "HSE06": -0.09, "DD-PBE0": -0.11, "HISS": -0.16}, "imaginary_wavenumber_cm⁻¹": 44, "zero-point_change_eV": -0.03, "prefactor_THz": {"100 °C": 14.0, "250 °C": 12.0, "400 °C": 12.0}}], "rates": {"100 °C": {"prefactor_THz": 24.0, "log10_of_the_rate_per_second": {"r²SCAN": 9.1, "HSE06": 9.3, "DD-PBE0": 8.9, "HISS": 7.2, "HSE06, relaxed": 9.2}, "range_in_decades": 2.1, "H's_rate_over_D's": 1.0}, "250 °C": {"prefactor_THz": 19.0, "log10_of_the_rate_per_second": {"r²SCAN": 10.2, "HSE06": 10.3, "DD-PBE0": 10.0, "HISS": 8.8, "HSE06, relaxed": 10.2}, "range_in_decades": 1.5, "H's_rate_over_D's": 1.0}, "400 °C": {"prefactor_THz": 17.0, "log10_of_the_rate_per_second": {"r²SCAN": 10.8, "HSE06": 10.9, "DD-PBE0": 10.7, "HISS": 9.8, "HSE06, relaxed": 10.8}, "range_in_decades": 1.1, "H's_rate_over_D's": 1.0}}, "notes": ["Its rates, and H's over D's (in r²SCAN), count the other saddle given too, while the barrier and the prefactor beside them are those of r²SCAN's highest alone. A height over it is from single points at both saddles, as the search left them, with spin tested only at a narrow gap. Relaxed HSE06 takes HSE06's."]}, {"hop": "from H on metal to a hydroxyl", "saddles_on_the_way": 1, "H_moves_Å": [2.75], "film's_change": {"furthest_move": "Zn by 0.83 Å", "move_over_0.5_Å": "1 Zn", "bonds_broken": "1 Zn–O", "bonds_made": "1 Zn–O"}, "saddle": {"its_unstable_mode_moves_most": "H", "hydrogen": [{"nearest_O_Å": 1.335, "next_O_Å": 2.26, "between_those_O_Å": 2.81, "nearest_O's_metals": "Ga at 1.87 Å (4 O), Zn at 2.00 Å (4 O), Zn at 2.04 Å (4 O)", "its_metals": "Ga at 1.69 Å (3 O), Ga at 1.84 Å (4 O)", "Bader_charge_e": -0.02}], "atoms_within_3.5_Å_of_the_moving_H_xyz": "H 0.00 0.00 0.00; O 0.09 -0.03 -1.33; Ga -0.34 0.69 1.51; Ga -0.64 -1.60 -0.65; O 0.15 2.23 0.35; Zn -0.24 1.94 -1.54; Zn 1.98 -0.79 -1.55; Zn 2.24 1.81 -0.09; O 1.02 -2.48 -1.06; O 0.94 1.00 2.83; O -1.48 -2.73 0.56; O 3.15 0.16 -0.35; O -1.78 1.35 2.49; O -2.08 -2.00 -1.78", "imaginary_wavenumber_cm⁻¹": 1215}, "end": {"hydrogen_is": "a hydroxyl", "hydrogen": [{"nearest_O_Å": 0.965, "next_O_Å": 1.87, "between_those_O_Å": 2.83, "nearest_O's_metals": "Ga at 1.99 Å (4 O), Zn at 2.03 Å (4 O)", "Bader_charge_e": 0.54}], "trapped_electrons": {"of_the_highest_filled_level": "Ga with 3 O has 20% (and gains 0.71 e), Ga with 4 O has 15% (and gains 0.44 e)", "closest_of_those_metals": "Ga–Ga at 2.54 Å, against 3.24 in the perfect film"}}, "end_over_the_start_eV": {"r²SCAN": 0.09, "HSE06": 0.1, "DD-PBE0": 0.14, "HISS": 0.34, "HSE06, relaxed": 0.1}, "barrier_eV": {"r²SCAN": 1.35, "HSE06": 1.42, "DD-PBE0": 1.47, "HISS": 1.66, "HSE06, relaxed": 1.43}, "barrier's_range_across_methods": {"eV": 0.31, "percent_of_their_mean": 21}, "zero-point_change_eV": -0.07, "rates": {"100 °C": {"prefactor_THz": 350.0, "log10_of_the_rate_per_second": {"r²SCAN": -3.7, "HSE06": -4.7, "DD-PBE0": -5.3, "HISS": -7.9, "HSE06, relaxed": -4.7}, "range_in_decades": 4.2, "H's_rate_over_D's": 3.4}, "250 °C": {"prefactor_THz": 120.0, "log10_of_the_rate_per_second": {"r²SCAN": 1.1, "HSE06": 0.4, "DD-PBE0": -0.1, "HISS": -1.9, "HSE06, relaxed": 0.3}, "range_in_decades": 3.0, "H's_rate_over_D's": 2.1}, "400 °C": {"prefactor_THz": 83.0, "log10_of_the_rate_per_second": {"r²SCAN": 3.8, "HSE06": 3.3, "DD-PBE0": 2.9, "HISS": 1.5, "HSE06, relaxed": 3.2}, "range_in_decades": 2.3, "H's_rate_over_D's": 1.8}}}]}], "note_on_the_runs": "A run of rough relaxations has up to four, with the time of all and the steps of the longest.", "run_times": ["rough r²SCAN relaxations of a search, in our DFT code, 10 runs (169 atoms): 90 to 491 s each on 8 vCPUs (AMD EPYC, Intel Xeon).", "rough r²SCAN bands, with their saddles and descents, in our DFT code, 57 runs (169 atoms): 129 to 2,864 s each on 8 vCPUs (AMD EPYC, Intel Xeon).", "a rough r²SCAN saddle and its descents, in our DFT code (169 atoms): 245 s on 4 vCPUs (AMD EPYC).", "r²SCAN saddle search and single point, in our DFT code, 6 runs (169 atoms): 196 to 582 s each on 8 vCPUs (AMD EPYC, Intel Xeon).", "single points in HSE06, DD-PBE0, HISS, with the search for lower states, in our DFT code, 2 runs (169 atoms): 40 to 41 s each on one H100.", "HSE06 saddle search and single point, in our DFT code (169 atoms): 33 s on one H100.", "r²SCAN relaxation and single point, in our DFT code, 5 runs (169 atoms): 191 to 282 s each on 8 vCPUs (AMD EPYC, Intel Xeon).", "HSE06 relaxation and single point, in our DFT code (169 atoms): 23 s on one H100.", "the whole cell's rough r²SCAN force constants, by finite differences, in our DFT code, 6 runs (169 atoms): 181 to 199 s each on one H200.", "the whole cell's rough r²SCAN force constants, by finite differences, in our DFT code, 3 runs (169 atoms): 179 to 293 s each on one H100.", "single points in HSE06, DD-PBE0, HISS, with the search for lower states, in our DFT code, 8 runs (169 atoms): 38 to 102 s each on one H200.", "HSE06 saddle search and single point, in our DFT code, 4 runs (169 atoms): 26 to 33 s each on one H200.", "HSE06 relaxation and single point, in our DFT code, 4 runs (169 atoms): 21 to 26 s each on one H200.", "single points in r²SCAN, HSE06, DD-PBE0, HISS, with the search for lower states, in our DFT code, 5 runs (169 atoms): 41 to 61 s each on one H100."]}